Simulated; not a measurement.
{"formula": "Sc3Bi2Te", "space_group": "Fddd", "property": "orbital make-up of the electronic states", "method": {"name": "r²SCAN+rVV10, with Löwdin's projections of the states", "program": "our DFT code", "known_error": "In our tests on 61 crystals, our DFT code and VASP agreed within 0.05 eV on a centre and 1 point on a share nine times in ten, but another choice of orbitals often changes a share by 10 to 60% of itself, and typically moves a centre by 0.1 eV, or by 0.3 for an early metal's d and 0.7 for a metal's p."}, "notes": ["Our DFT code projects the states on free atoms' orbitals, made orthogonal by Löwdin's method, and our own script averages over energy, so counts and shares are approximate.", "A shell's centre is the mean energy of the middle 80% of its filled states, over all its element's atoms, and its marks are the means around their 10% and 90% points. Its count includes its share of the bonds, so a formally empty shell has one too.", "Energies are from the Fermi level, and states are counted down to −17 eV. A shell may have gaps between its marks, so its centre is a mean and needn't be a level. Weight in a distant band can pull a mark far out, and the centre too.", "Densities of states are of both spins, and are converged to about 5%, except beside narrow peaks and in dips. Those at the Fermi level are averaged over about 0.1 eV, so beside a steep edge they take in its tail.", "The rest of the states lies in shells that aren't named, such as most elements' outer s, or in no orbital, as between the atoms. Most metals' empty p shells aren't projected on, so their neighbours' counts and shares take in part of that weight.", "The d shell of Sc is wide enough to take in part of the neighbours' states, so its weight in the filled states and at the Fermi level can be too high.", "These states are calculated without spin–orbit coupling, which would split Bi 6p and Te 5p."], "structure": {"origin_choice": 2, "cell": {"a": 8.401, "b": 11.889, "c": 25.231}, "sites": [["Sc", "16e", 0.3729, 0.125, 0.125], ["Sc", "32h", 0.1261, 0.3737, 0.0421], ["Bi", "16g", 0.125, 0.125, 0.0414], ["Bi", "16g", 0.125, 0.125, 0.3753], ["Te", "16g", 0.125, 0.125, 0.5418]], "relaxed_in": "r²SCAN+rVV10", "starting_structure": "a calculated one from the Alexandria database"}, "values": {"filled_shells": {"Sc 3d": {"electrons_per_atom": 1.8, "centre_eV": -2.67, "lower_mark_eV": -7.0, "upper_mark_eV": -0.5}, "Bi 6s": {"electrons_per_atom": 1.7, "centre_eV": -11.54, "lower_mark_eV": -12.0, "upper_mark_eV": -10.7}, "Bi 6p": {"electrons_per_atom": 4.0, "centre_eV": -2.99, "lower_mark_eV": -4.9, "upper_mark_eV": -1.8}, "Te 5s": {"electrons_per_atom": 1.7, "centre_eV": -12.75, "lower_mark_eV": -13.1, "upper_mark_eV": -11.7}, "Te 5p": {"electrons_per_atom": 4.7, "centre_eV": -4.43, "lower_mark_eV": -5.5, "upper_mark_eV": -2.8}}, "states_at_the_fermi_level_per_eV_per_atom": 0.4, "mean_states_per_eV_per_atom_in_ranges_from_the_fermi_level": {"−1.5 to 0 eV": 0.18, "−0.3 to 0 eV": 0.3, "0 to 0.3 eV": 0.57, "0 to 1.5 eV": 1.66}, "shares_at_the_fermi_level_percent": {"Sc 3d": 85, "Bi 6p": 6, "Te 5p": 2, "the rest": 6}, "states_at_the_fermi_level_per_eV_per_atom_of_its_element": {"Sc 3d": 0.68, "Bi 6s": 0.003, "Bi 6p": 0.072, "Te 5s": 0.003, "Te 5p": 0.051}}, "ground_state": {"method": "r²SCAN+rVV10", "program": "our DFT code", "energy_above_hull_meV_per_atom": 20, "magnetic_order": "none"}, "notes_on_the_results": {"notes": ["Within 1.5 eV of the Fermi level the density of states, per eV and atom and averaged over about 0.1 eV, is highest (3.40) at +1.45 eV. Within 1.5 eV of the Fermi level it is lowest (0.099) at −0.95 eV."]}, "run_times": {"this_property": ["Our DFT code, r²SCAN+rVV10 single point with density of states (24 atoms, 6×6×6 k-mesh, 10×10×10 k-mesh for the density of states): 5.8 min on 16 vCPUs (Intel Xeon)."]}}